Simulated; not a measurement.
{"subject": "A step of wet etching: the Si–O bond of Si(C(CH₃)₃)(OH)₂–OSiH₃, attacked in water by OH⁻, with 3 further water molecules", "context": "The cluster is a free molecule that stands for one site of a low-k film or a silane's monolayer, with no lattice to hold it. The etchant is met in TMAH, KOH and ammonia baths. Clusters and etchants are crossed systematically, so this needn't be a workable etch, and one step's rate isn't a film's etch rate.", "cluster_smiles": "CC(C)(C)[Si:1](O)(O)[O:2][SiH3]", "etchant_smiles": "[OH-:3]", "numbered_atoms": "1 is the centre, 2 leaves it, and 3 or an atom like it attacks. Protons on N, O, S and halogens are free to move, so the names are of the starting forms.", "total_charge": -1, "method": {"search": "A learned potential (OrbMol-v2), with a correction for the solvent that we fitted to DFT, searched at random for the complexes, intermediates and saddles, with protons passing directly or by way of the other molecules. It kept only paths on which the named etchant breaks the named bond, though a water may bind the centre too, and which leave the cluster's other bonds whole. So an attack by another of the molecules, on another bond or on a capping group may be faster. Most of that search ran on a quicker network that we taught to copy the potential, which then refined the lowest. All structures are closed shells, so no path by way of radicals, or of the solid's own electrons and holes, was searched.", "structures_and_vibrations": "B3LYP-D4 in PySCF, in a C-PCM continuum of water with SMD's radii (but at least 2 Å for metals), then converged the lowest candidates, followed each saddle downhill to both its ends by relaxations in short steps, and gave the vibrations, by differences of its forces. Its basis is def2-SVP on H to F, and def2-TZVP on heavier atoms without the main groups' f functions, with diffuse functions on N, chalcogens and halogens. Every structure, vibration and energy here is from DFT or beyond. ", "energies": "Final energies are single points by PySCF, in the def2-TZVPD basis with density fitting, in SMD's continuum of water at 25 °C, with SMD18's radii for Br and I and at least 2 Å for each metal. Elements past Kr have def2's scalar-relativistic core potentials, and there is no other relativity, no spin–orbit coupling and no counterpoise correction. The second continuum is C-PCM, with 1.2 times the van der Waals radii (1.32 Å for H, and at least 2.4 Å for metals) and no surface tensions. The values in a vacuum are on the same structures. There most ions with two or more negative charges don't bind their last electrons, which only the basis holds in. CCSD(T) is a composite estimate of its basis limit in a vacuum, with ωB97M-V's solvation energy added: Hartree–Fock in quadruple zeta, MP2's correlation extrapolated from triple and quadruple zeta (both by PySCF), and Psi4's DLPNO-CCSD(T) less its local MP2 in triple zeta, with its normal cut-offs, but for a tight one on pairs and looser ones on triples. The bases are jun-cc-pV(n+d)Z for H, B to F and Al to Cl, cc-pwCVnZ for the d block, and aug-cc-pwCVnZ less its highest diffuse shell for the heavier p block, with core potentials from Cu on. The d block's outer cores and the heavier p block's d shells are correlated, and other cores are frozen. On 14 small reactions of ours, the local approximation was 0.014 eV (0.6% of their mean size) from canonical CCSD(T) on average, and at most 0.04 eV (3%), and bound every complex a little too weakly.", "charges_and_bond_orders": "Charges, Wiberg's bond orders (both in intrinsic atomic orbitals) and frontier levels are ωB97M-V's in SMD. Atoms are numbered by their lines in that point's own structure, and angles are in degrees.", "free_energies": "A free energy adds to each method's energy the zero-point and thermal terms of a rigid rotor and harmonic oscillator, with Grimme's free-rotor entropy for soft modes, at 1 mol/L. Each state is the lowest arrangement that was found for it, with no symmetry number or entropy of conformers, so values are for one bond. Changes of conformer and of hydrogen bonds, the moves of protons away from an intermediate's centre or within the reactants' and products' complexes, and a metal's uptake of water are all taken to be fast.", "barriers_and_rates": "The barrier is the largest rise in free energy along the path, from the separate reactants, their complex, or any intermediate that is reached before that rise's top. B3LYP-D4, with estimated thermal terms, judges which minima off the path are so reached. But where such a minimum seemed deep enough to raise the barrier, and its way in lay within about 30 kJ/mol of that top, ωB97M-V at 25 °C settles it for all methods. Every method's barrier is along the path that is lowest by ωB97M-V, which needn't be its own lowest. Rates are Eyring's, with no tunnelling or recrossing. The continuum is that of pure water at 25 °C at every temperature, which is a rough stand-in for a hot or concentrated bath, and its own entropy is counted in the energy. Bringing molecules together costs a gas's entropy here, so a barrier from the separate reactants probably grows too fast with temperature, by roughly 15 kJ/mol in 100 K, and these rates give no reliable activation energy."}, "known_errors": "These calculations missed their check against measurements, in every method. On 31 measured rates of molecules in water, ωB97M-V's barriers are 13 kJ/mol (17%) off on average, which is over a hundredfold in rate. It orders 49 of 53 clearly different pairs of molecules' rates rightly, but its differences are about as far off as the measured ones are large. Against 19 etch rates of Si, Ge and their compounds, each taken as one site's barrier, it's 27 kJ/mol (30%) off, and orders only 16 of 21 clear pairs rightly, so it doesn't predict selectivities. Its 22 activation energies are 30 kJ/mol (51%) too low on average. No molecule tested an oxidation, fluoride's attack on Si, or any bond of Si or Ge but Si–O, and nothing tested HfO₂, ZrO₂, a low-k film or any III–V compound but AlN. For Si–O bonds, ωB97M-V's barriers are 13 kJ/mol (19%) too high on average for four methylsiloxanes with H₃O⁺ and OH⁻, but 30 (30%) too low against six etch rates of silica. Water's own path also runs in such a bath, so a barrier above water's doesn't mean that this etchant slows the step. In our own tests, three new searches in place of the one, with an earlier and less thorough way of following them up, moved 102 barriers by 4 kJ/mol (6%) on average, 13 of them by over 10, and by at most 26. Converging and vibrating the structures again in a triple-zeta basis on every atom moved 21 smaller cases' barriers by 1.2 kJ/mol (1.4%) on average, and by at most 4. The forces leave out the grid's response. Adding it, on a finer grid, moved 34 structures' free energies by 0.3 kJ/mol on average (0.4% of a typical barrier), and by at most 3.", "separate_reactants": {"about": "The zero of every level is the cluster alone at 1 mol/L, and the etchant together with its waters at 1 mol/L, each in the continuum.", "cluster": {"centre": "Si5", "centre's_charge": 1.82, "centre's_neighbours": [{"atoms": "Si5–O8", "group": "O(Si), which leaves", "length_ang": 1.633, "bond_order": 0.73, "charge": -1.01, "hydrogen_bonds_accepted": 0}, {"atoms": "Si5–C2", "group": "C(C)(C)(C)", "length_ang": 1.872, "bond_order": 0.73, "charge": -0.37, "angle_from_the_leaving_atom": 112}, {"atoms": "Si5–O6", "group": "OH", "length_ang": 1.651, "bond_order": 0.75, "charge": -0.91, "hydrogen_bonds_accepted": 0, "angle_from_the_leaving_atom": 103}, {"atoms": "Si5–O7", "group": "OH", "length_ang": 1.649, "bond_order": 0.76, "charge": -0.91, "hydrogen_bonds_accepted": 0, "angle_from_the_leaving_atom": 111}], "highest_filled_eV": -9.953, "lowest_empty_eV": 0.786}, "etchant_with_its_waters": {"molecules": "OH⁻ + 3 H₂O", "highest_filled_eV": -9.85}}, "mechanism": "associative: the centre takes a new group, and the bond breaks afterwards", "lowest_path_found": [{"point": "the reactants' complex", "molecules": "Si₂C₄H₁₃O₃⁻ + 4 H₂O", "free_energy_at_25_C_kJ_per_mol": {"ωB97M-V": -13.3, "PBE0-D3(BJ)": -12.8, "r²SCAN-D4": -18.2, "LC-ωPBE-D3(BJ)": -7.5, "ωB97M-V in C-PCM": -14.4}, "energy_without_thermal_terms_by_ωB97M-V_kJ_per_mol": -87.6, "centre": "Si5", "centre's_charge": 1.75, "centre's_neighbours": [{"atoms": "Si5–O8", "group": "O(Si), which leaves", "length_ang": 1.668, "bond_order": 0.67, "charge": -1.01, "hydrogen_bonds_accepted": 0}, {"atoms": "Si5–C2", "group": "C(C)(C)(C)", "length_ang": 1.888, "bond_order": 0.71, "charge": -0.36, "angle_from_the_leaving_atom": 107}, {"atoms": "Si5–O6", "group": "O", "length_ang": 1.604, "bond_order": 0.91, "charge": -1.03, "hydrogen_bonds_accepted": 3, "angle_from_the_leaving_atom": 110}, {"atoms": "Si5–O7", "group": "OH", "length_ang": 1.663, "bond_order": 0.73, "charge": -0.94, "hydrogen_bonds_accepted": 0, "angle_from_the_leaving_atom": 106}]}, {"point": "saddle 1", "what": "Between the two ends of its descents, Si5–O10 forms.", "unstable_mode_per_cm": "184i", "that_mode_mostly_changes": ["Si5–O10"], "free_energy_at_25_C_kJ_per_mol": {"ωB97M-V": 60.9, "PBE0-D3(BJ)": 68.8, "r²SCAN-D4": 57.8, "LC-ωPBE-D3(BJ)": 72.1, "ωB97M-V in C-PCM": 56.5}, "energy_without_thermal_terms_by_ωB97M-V_kJ_per_mol": -20.4, "centre": "Si5", "centre's_charge": 1.74, "centre's_neighbours": [{"atoms": "Si5–O8", "group": "O(Si), which leaves", "length_ang": 1.699, "bond_order": 0.62, "charge": -1.03, "hydrogen_bonds_accepted": 0}, {"atoms": "Si5–C2", "group": "C(C)(C)(C)", "length_ang": 1.914, "bond_order": 0.72, "charge": -0.35, "angle_from_the_leaving_atom": 103}, {"atoms": "Si5–O6", "group": "OH", "length_ang": 1.67, "bond_order": 0.72, "charge": -0.89, "hydrogen_bonds_accepted": 1, "angle_from_the_leaving_atom": 94}, {"atoms": "Si5–O7", "group": "OH", "length_ang": 1.675, "bond_order": 0.72, "charge": -0.91, "hydrogen_bonds_accepted": 0, "angle_from_the_leaving_atom": 94}, {"atoms": "Si5–O10", "group": "OH", "length_ang": 2.321, "bond_order": 0.24, "charge": -0.89, "hydrogen_bonds_accepted": 2, "angle_from_the_leaving_atom": 168}]}, {"point": "intermediate 1", "what": "an adduct", "molecules": "Si₂C₄H₁₅O₄⁻ + 3 H₂O", "free_energy_at_25_C_kJ_per_mol": {"ωB97M-V": 38.1, "PBE0-D3(BJ)": 48.0, "r²SCAN-D4": 38.6, "LC-ωPBE-D3(BJ)": 48.6, "ωB97M-V in C-PCM": 34.8}, "energy_without_thermal_terms_by_ωB97M-V_kJ_per_mol": -50.7, "centre": "Si5", "centre's_charge": 1.73, "centre's_neighbours": [{"atoms": "Si5–O8", "group": "O(Si), which leaves", "length_ang": 1.782, "bond_order": 0.54, "charge": -1.04, "hydrogen_bonds_accepted": 0}, {"atoms": "Si5–C2", "group": "C(C)(C)(C)", "length_ang": 1.931, "bond_order": 0.7, "charge": -0.34, "angle_from_the_leaving_atom": 98}, {"atoms": "Si5–O6", "group": "OH", "length_ang": 1.806, "bond_order": 0.53, "charge": -0.9, "hydrogen_bonds_accepted": 1, "angle_from_the_leaving_atom": 167}, {"atoms": "Si5–O7", "group": "OH", "length_ang": 1.722, "bond_order": 0.65, "charge": -0.87, "hydrogen_bonds_accepted": 1, "angle_from_the_leaving_atom": 87}, {"atoms": "Si5–O12", "group": "OH", "length_ang": 1.72, "bond_order": 0.66, "charge": -0.89, "hydrogen_bonds_accepted": 1, "angle_from_the_leaving_atom": 88}]}, {"point": "saddle 2", "what": "Between the two ends of its descents, Si5–O8 breaks.", "unstable_mode_per_cm": "180i", "that_mode_mostly_changes": ["Si5–O8"], "free_energy_at_25_C_kJ_per_mol": {"ωB97M-V": 50.2, "PBE0-D3(BJ)": 60.4, "r²SCAN-D4": 50.0, "LC-ωPBE-D3(BJ)": 63.8, "ωB97M-V in C-PCM": 48.7}, "energy_without_thermal_terms_by_ωB97M-V_kJ_per_mol": -36.6, "centre": "Si5", "centre's_charge": 1.74, "centre's_neighbours": [{"atoms": "Si5–O8", "group": "O(Si), which leaves", "length_ang": 2.208, "bond_order": 0.27, "charge": -1.04, "hydrogen_bonds_accepted": 1}, {"atoms": "Si5–C2", "group": "C(C)(C)(C)", "length_ang": 1.92, "bond_order": 0.7, "charge": -0.35, "angle_from_the_leaving_atom": 176}, {"atoms": "Si5–O6", "group": "OH", "length_ang": 1.676, "bond_order": 0.71, "charge": -0.89, "hydrogen_bonds_accepted": 0, "angle_from_the_leaving_atom": 81}, {"atoms": "Si5–O7", "group": "OH", "length_ang": 1.681, "bond_order": 0.7, "charge": -0.89, "hydrogen_bonds_accepted": 1, "angle_from_the_leaving_atom": 80}, {"atoms": "Si5–O10", "group": "OH", "length_ang": 1.684, "bond_order": 0.69, "charge": -0.88, "hydrogen_bonds_accepted": 1, "angle_from_the_leaving_atom": 79}]}, {"point": "the products' complex", "molecules": "SiC₄H₁₂O₃ + SiH₃O⁻ + 3 H₂O", "free_energy_at_25_C_kJ_per_mol": {"ωB97M-V": -7.7, "PBE0-D3(BJ)": -10.5, "r²SCAN-D4": -17.6, "LC-ωPBE-D3(BJ)": 0.9, "ωB97M-V in C-PCM": -15.9}, "energy_without_thermal_terms_by_ωB97M-V_kJ_per_mol": -84.3, "centre": "Si5", "centre's_charge": 1.77, "centre's_neighbours": [{"atoms": "Si5–O8", "group": "O(Si), which leaves", "length_ang": 3.562, "bond_order": 0, "charge": -1.03, "hydrogen_bonds_accepted": 3}, {"atoms": "Si5–C2", "group": "C(C)(C)(C)", "length_ang": 1.878, "bond_order": 0.75, "charge": -0.35}, {"atoms": "Si5–O6", "group": "OH", "length_ang": 1.656, "bond_order": 0.75, "charge": -0.94, "hydrogen_bonds_accepted": 0}, {"atoms": "Si5–O7", "group": "OH", "length_ang": 1.644, "bond_order": 0.78, "charge": -0.95, "hydrogen_bonds_accepted": 0}, {"atoms": "Si5–O10", "group": "OH", "length_ang": 1.653, "bond_order": 0.75, "charge": -0.95, "hydrogen_bonds_accepted": 0}]}], "barrier": {"at_25_C_kJ_per_mol": {"ωB97M-V": 74.2, "PBE0-D3(BJ)": 81.7, "r²SCAN-D4": 76.0, "LC-ωPBE-D3(BJ)": 79.6, "ωB97M-V in C-PCM": 70.9}, "range_over_the_methods_kJ_per_mol": 10.8, "that_range_as_percent_of_ωB97M-V's_barrier": 15, "by_ωB97M-V_it_runs": "from the reactants' complex to saddle 1", "its_parts_by_ωB97M-V_kJ_per_mol": {"energy_in_a_vacuum": 65.6, "the_continuum": 1.6, "zero_point_energy": 1.2, "thermal_enthalpy": -4.3, "minus_T_times_entropy": 10.1}, "the_same_rise_by_the_structures'_B3LYP-D4_kJ_per_mol": 86.6}, "rates": [{"celsius": 25, "barrier_by_ωB97M-V_kJ_per_mol": 74.2, "log10_of_the_rate_per_second_with_1_mol_per_L_of_etchant": {"ωB97M-V": -0.2, "PBE0-D3(BJ)": -1.5, "r²SCAN-D4": -0.5, "LC-ωPBE-D3(BJ)": -1.1, "ωB97M-V in C-PCM": 0.4}, "log10_of_the_dilute_rate_constant_from_the_separate_reactants_by_ωB97M-V_L_per_mol_s": 2.1}, {"celsius": 80, "barrier_by_ωB97M-V_kJ_per_mol": 75.7, "log10_of_the_rate_per_second_with_1_mol_per_L_of_etchant": {"ωB97M-V": 1.7, "PBE0-D3(BJ)": 0.6, "r²SCAN-D4": 1.4, "LC-ωPBE-D3(BJ)": 0.4, "ωB97M-V in C-PCM": 2.1}}], "net_reaction": {"about": "That bond's reaction with the neutral reagent, between separate molecules in the continuum with no explicit water, each at 1 mol/L but for water, which is pure. Against eight measured equilibria, ωB97M-V's net reactions are 28 kJ/mol (109%) too favourable for the four in which HF replaces a borate's OH, and 6 (47%) off on average for the rest.", "smiles": "CC(C)(C)[Si](O)(O)O[SiH3] + O >> CC(C)(C)[Si](O)(O)O + O[SiH3]", "free_energy_at_25_C_kJ_per_mol": {"ωB97M-V": 6.2, "PBE0-D3(BJ)": 6.8, "r²SCAN-D4": 5.0, "LC-ωPBE-D3(BJ)": 8.9, "CCSD(T)": 7.7, "ωB97M-V in C-PCM": 6.8}, "energy_without_thermal_terms_by_ωB97M-V_kJ_per_mol": 21.6}, "starts_in_the_search": 9763, "series": ["Si(OH)₂R–OSiH₃, in which what changes is the group R on the centre", "Si(C(CH₃)₃)(OH)₂–OSiH₃ with each etchant"], "structures_ang": {"the separate cluster": ["C -1.239 -0.983 0.776", "C 0.163 -0.342 0.846", "C 0.080 0.992 1.616", "C 1.131 -1.299 1.576", "Si 0.799 -0.011 -0.883", "O 2.287 0.704 -0.912", "O 0.829 -1.455 -1.679", "O -0.128 1.066 -1.688", "Si -1.577 1.550 -2.287", "H -1.968 -0.327 0.274", "H -1.616 -1.169 1.797", "H -1.225 -1.946 0.243", "H 1.065 1.478 1.702", "H -0.608 1.703 1.130", "H -0.294 0.812 2.639", "H 2.148 -0.879 1.646", "H 0.775 -1.478 2.606", "H 1.200 -2.275 1.072", "H 3.021 0.239 -0.483", "H 1.187 -1.486 -2.579", "H -2.329 0.385 -2.813", "H -1.330 2.518 -3.381", "H -2.370 2.203 -1.218"], "the reactants' complex": ["C -1.126 1.538 1.799", "C 0.262 1.402 1.140", "C 1.226 0.712 2.126", "C 0.805 2.805 0.800", "Si 0.110 0.359 -0.426", "O -0.497 -1.107 -0.193", "O -0.794 1.220 -1.524", "O 1.640 0.255 -1.084", "Si 2.847 -0.807 -1.390", "O -2.752 -0.431 -2.672", "O -3.129 -1.162 0.018", "O 0.855 -2.962 1.113", "O -0.827 -2.467 -2.446", "H -1.057 2.150 2.717", "H -1.538 0.557 2.085", "H -1.852 2.026 1.128", "H 2.235 0.596 1.698", "H 1.323 1.310 3.050", "H 0.867 -0.289 2.416", "H 0.137 3.346 0.110", "H 0.897 3.412 1.719", "H 1.802 2.755 0.334", "H -3.096 -0.633 -1.772", "H -1.487 0.706 -2.000", "H 3.518 -1.230 -0.134", "H 3.845 -0.138 -2.261", "H 2.335 -2.016 -2.086", "H -2.115 -1.165 -2.821", "H -3.387 -0.453 0.626", "H -2.122 -1.143 0.013", "H 0.350 -2.236 0.635", "H 1.358 -2.494 1.795", "H -0.643 -1.990 -1.579", "H 0.008 -2.424 -2.935"], "saddle 1": ["C 2.461 0.259 -1.504", "C 1.656 0.279 -0.186", "C 1.880 1.654 0.477", "C 2.229 -0.832 0.717", "Si -0.206 0.021 -0.542", "O -0.786 -1.542 -0.448", "O -1.242 1.317 -0.310", "O -0.291 0.089 -2.238", "Si -0.695 1.184 -3.372", "O -0.590 -0.068 1.745", "O -3.121 -0.084 2.385", "O -0.510 -2.591 2.182", "O -3.612 -1.471 0.001", "H 2.343 -0.692 -2.045", "H 2.166 1.072 -2.184", "H 3.535 0.387 -1.281", "H 1.374 1.743 1.450", "H 2.959 1.818 0.650", "H 1.519 2.476 -0.163", "H 3.315 -0.683 0.847", "H 1.768 -0.838 1.713", "H 2.085 -1.830 0.272", "H -0.685 -1.996 0.415", "H -1.409 1.412 0.641", "H -2.168 1.356 -3.481", "H -0.190 0.706 -4.685", "H -0.096 2.519 -3.103", "H 0.022 0.451 2.283", "H -3.454 0.826 2.365", "H -2.129 -0.010 2.186", "H -1.387 -2.847 2.503", "H -0.522 -1.569 2.158", "H -3.538 -0.970 0.846", "H -2.680 -1.543 -0.292"], "intermediate 1": ["C 0.811 -1.624 2.240", "C 0.890 -0.213 1.627", "C 0.455 0.778 2.727", "C 2.360 0.076 1.254", "Si -0.186 -0.007 0.036", "O -0.171 1.798 0.046", "O 0.615 0.124 -1.482", "O -0.387 -1.739 -0.335", "Si 0.461 -2.839 -1.168", "O -1.326 -0.184 -3.500", "O -3.135 1.302 -1.869", "O -1.883 0.072 0.298", "O -1.143 3.268 -1.949", "H 1.396 -1.661 3.178", "H -0.225 -1.908 2.486", "H 1.218 -2.397 1.573", "H 1.039 0.601 3.649", "H -0.610 0.661 2.989", "H 0.622 1.828 2.441", "H 2.485 1.087 0.835", "H 3.007 0.005 2.148", "H 2.741 -0.643 0.512", "H -0.616 2.177 0.816", "H 0.923 1.025 -1.658", "H 0.094 -4.199 -0.682", "H 1.935 -2.699 -1.006", "H 0.176 -2.811 -2.630", "H -2.050 0.293 -3.041", "H -2.768 0.874 -1.060", "H -2.558 2.091 -1.980", "H -2.260 -0.821 0.308", "H -0.590 -0.144 -2.848", "H -0.593 3.111 -2.731", "H -0.725 2.717 -1.223"], "saddle 2": ["C -0.262 -2.573 -1.508", "C 0.468 -1.800 -0.389", "C 1.847 -1.368 -0.925", "C 0.687 -2.751 0.805", "Si -0.570 -0.277 0.149", "O -1.995 -0.984 0.676", "O -0.622 0.524 -1.329", "O -1.654 1.557 0.729", "Si -3.162 1.666 1.285", "O 0.443 0.327 1.351", "O 2.825 1.610 0.780", "O 1.596 2.302 -1.647", "O -0.271 3.757 0.063", "H 0.328 -3.457 -1.812", "H -0.414 -1.952 -2.404", "H -1.251 -2.942 -1.187", "H 2.448 -0.863 -0.154", "H 2.421 -2.251 -1.261", "H 1.761 -0.685 -1.785", "H 1.232 -2.259 1.626", "H 1.280 -3.631 0.493", "H -0.262 -3.133 1.217", "H -2.003 -1.950 0.615", "H -1.206 1.295 -1.237", "H -3.525 3.100 1.519", "H -3.382 0.974 2.592", "H -4.198 1.134 0.346", "H -0.011 1.092 1.747", "H 2.014 1.103 1.027", "H -0.804 2.957 0.332", "H 0.902 1.610 -1.653", "H 2.136 2.082 -0.856", "H 0.391 3.394 -0.560", "H 2.813 2.391 1.354"], "the products' complex": ["C 1.680 -0.454 -2.932", "C 0.195 -0.151 -2.643", "C -0.213 1.140 -3.385", "C -0.670 -1.323 -3.150", "Si -0.058 0.072 -0.796", "O 0.871 1.343 -0.285", "O 0.380 -1.293 0.010", "O 0.070 -1.042 2.585", "Si 0.302 -2.188 3.697", "O -1.656 0.401 -0.523", "O 1.157 1.302 2.438", "O -1.089 2.792 2.903", "O -2.195 0.296 2.140", "H 1.834 -0.587 -4.018", "H 2.014 -1.378 -2.433", "H 2.338 0.366 -2.600", "H 0.391 2.005 -3.066", "H -0.064 1.012 -4.472", "H -1.274 1.389 -3.221", "H -1.744 -1.143 -2.982", "H -0.521 -1.460 -4.236", "H -0.404 -2.272 -2.656", "H 1.055 1.395 0.685", "H 0.279 -1.267 1.017", "H 0.601 -3.522 3.090", "H -0.893 -2.386 4.575", "H 1.445 -1.877 4.611", "H -1.940 0.381 0.430", "H 0.804 0.361 2.585", "H 2.020 1.351 2.875", "H -0.209 2.362 2.775", "H -1.162 3.430 2.176", "H -1.393 -0.254 2.375", "H -1.949 1.201 2.431"]}, "run_times": ["search by a learned potential (OrbMol-v2) plus a model of solvation (34 atoms): 744 s on 32 vCPUs (AMD EPYC).", "convergence of saddles, with the descents to their ends, by B3LYP-D4 in C-PCM water, in PySCF, 2 runs (34 atoms): 812 to 1,207 s each on 16 vCPUs (AMD EPYC, Intel Xeon).", "relaxation of the lowest candidates by B3LYP-D4 in C-PCM water, in PySCF, 3 runs (34 atoms): 494 to 646 s each on 16 vCPUs (AMD EPYC, Intel Xeon).", "vibrations by B3LYP-D4 in C-PCM water, in PySCF, 5 runs (34 atoms): 773 to 1,354 s each on 32 vCPUs (AMD EPYC).", "search by a learned potential (OrbMol-v2) plus a model of solvation, 3 runs (11 to 23 atoms): 35 to 444 s each on 16 vCPUs (AMD EPYC).", "relaxation of the lowest candidates by B3LYP-D4 in C-PCM water, in PySCF (23 atoms): 239 s on 8 vCPUs (AMD EPYC).", "vibrations by B3LYP-D4 in C-PCM water, in PySCF, 2 runs (20 to 23 atoms): 200 to 522 s each on 16 vCPUs (AMD EPYC).", "relaxation of the lowest candidates by B3LYP-D4 in C-PCM water, in PySCF, 4 runs (3 to 20 atoms): 17 to 173 s each on 4 vCPUs (AMD EPYC).", "vibrations by B3LYP-D4 in C-PCM water, in PySCF, 3 runs (3 to 11 atoms): 7 to 101 s each on 4 vCPUs (AMD EPYC).", "search by a learned potential (OrbMol-v2) plus a model of solvation, 2 runs (3 to 6 atoms): 10 to 18 s each on 4 vCPUs (AMD EPYC).", "def2-TZVPD single points in PySCF, in four functionals in SMD water, and in ωB97M-V also in C-PCM and a vacuum, 5 runs (34 atoms): 764 to 1,311 s each on 8 vCPUs (AMD EPYC, Intel Xeon).", "def2-TZVPD single points in PySCF, in four functionals in SMD water, and in ωB97M-V also in C-PCM and a vacuum, 5 runs (3 to 23 atoms): 18 to 569 s each on 4 vCPUs (AMD EPYC, Intel Xeon)."]}